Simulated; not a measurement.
{"formula": "Ni5Zn4", "space_group": "I4/mmm", "property": "plasma frequency and Fermi velocity", "method": {"name": "r²SCAN", "program": "The DFT code and BoltzTraP2 26.3.1", "known_error": "In our tests on 28 metals, its plasma frequencies missed the measured ones by 13% in the median and were mostly too high, most of all in the magnets Fe and FeSn, at 1.7 and 2.6 times the measured."}, "notes": ["BoltzTraP2 interpolated the bands from 457 irreducible k-points. The sums over the Fermi surface are at 300 K, without spin–orbit coupling. The plasma frequency is Drude's, unscreened. All electrons are taken to have one mean free path λ, which isn't calculated. Correlations that make electrons heavier are left out.", "These are the figures of the magnetic order that is given, and can change much with that order."], "caution": "The crystal's structure or ground state is in some doubt; see the notes after the results.", "values": {"plasma_frequency_eV": 3.91, "rms_fermi_velocity_1e5_m_per_s": 3.43, "resistivity_times_mean_free_path_1e-16_ohm_m2": 12.3, "lowest_plasma_frequency_eV": 3.66, "highest_plasma_frequency_eV": 4.39, "resistivity_times_mean_free_path_along_best_axis_1e-16_ohm_m2": 9.67, "resistivity_times_mean_free_path_along_worst_axis_1e-16_ohm_m2": 14.3, "spin_polarisation_of_current_percent": 4}, "structure": {"cell": {"a": 7.553, "c": 3.662}, "sites": [["Ni", "2a", 0, 0, 0], ["Ni", "8h", 0.3352, 0.3352, 0], ["Zn", "8i", 0.3173, 0, 0]], "relaxed_in": "r²SCAN", "starting_structure": "a calculated one from the Alexandria database"}, "ground_state": {"method": "r²SCAN", "program": "dft", "energy_above_hull_meV_per_atom": 72, "magnetic_order": "ferromagnetic", "kind_of_order_is_decided_in_this_method": false}, "notes_on_the_results": {"notes": ["The plasma frequency is 3.66 eV in the ab plane and 4.39 along c, with a root mean square of 3.91.", "The resistivity times λ is 14.3 × 10⁻¹⁶ Ω m² in the ab plane and 9.67 along c, with a harmonic mean of 12.3.", "The mean plasma frequency is 2.83 eV for the majority spin and 2.71 eV for the minority spin, which add in squares. In these sums the two spins have 0.20 and 0.38 states per eV and atom, with root-mean-square velocities of 4.25 and 2.92 × 10⁵ m/s. With one relaxation time, the current's spin polarisation is 4%, in favour of the majority spin.", "The remaining notes are on the crystal's structure and ground state.", "The magnetic order is undecided, since the lowest states are too close to rank with confidence. DFT often gives a metal weak moments that the real one lacks, so this one's may not be real."]}, "run_times": {"this_property": ["r²SCAN single point with band energies, 5 runs (9 atoms, 1,029 k-points, spin-polarised): from 13 s (bands at 78 k-points) to 33 s (bands at 320 k-points) on 16 vCPUs (AMD EPYC), summing to 2.1 min.", "BoltzTraP2, band interpolation and Boltzmann transport, 3 runs (9 atoms): from 7 s (12 bands, 78 irreducible k-points) to 10 s (12 bands, 457 irreducible k-points) on 4 vCPUs (Intel Xeon), summing to 25 s.", "Together these used 35 vCPU-minutes."]}}